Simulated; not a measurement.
{"formula": "Ag3BO3", "space_group": "R-3c", "property": "point defect", "of": {"defect": "Ni on Ag's site"}, "method": {"name": "HSE06 supercell at one k-point, with the atoms held where r²SCAN left them after a search in PBEsol, and corrected for its size", "program": "VASP 6.6.1, with our DFT code for the band gap and the permittivities, and pydefect 0.10.1 for the correction", "known_error": "Twelve levels of V to Ni in five semiconductors, none an oxide or halide, lay 0.2 eV too near the valence band on average and up to 0.75."}, "notes": ["Charges from +3 to −1 were calculated, in a supercell of 56 atoms whose images lie 9.9 Å apart. There, at one mean-value k-point, away from Γ, VASP relaxed 25 defect structures with PBEsol, and then, with r²SCAN, the best at each charge that the defect held. A relaxation stops, often at its first step in the second functional, once it is predicted to gain under 4 meV more in the first or 8 meV in the second, and that gain is counted. One that runs out of steps may have up to 50 meV left. The size correction (after Kumagai and Oba) uses a static permittivity of 9.0 to 14.2 by axis.", "VASP then ran HSE06 on four of the defect's structures and on the perfect cell, with the atoms held. Those are the states that were stable in r²SCAN or might become so, with any other spin that lay lowest in PBEsol but that neither of the two could hold, and the hybrid hasn't tested any other charge. The valence-band top is the perfect cell's highest level, moved by r²SCAN's step from its k-point to the true top, and the gap of 2.2 eV is HSE06's by our DFT code.", "Only the nearest neighbours are listed, so longer bonds may be left out.", "The remaining notes are on the crystal's structure and ground state.", "r²SCAN puts Cu's and Ag's filled d levels too high, so such a compound's gap is typically 0.8 to 1.5 eV too narrow, and can close."], "caution": "Some of these results are doubtful; see the notes after them.", "values": {"host_band_gap_eV": 2.21, "stable_charges": [1, 0], "transition_levels": [{"charges": "+1/0", "above_valence_band_eV": 1.34, "below_conduction_band_eV": 0.87}]}, "structure": {"cell": {"a": 9.93, "c": 13.399}, "sites": [["Ag", "36f", 0.0025, 0.4945, 0.1232], ["B", "12c", 0, 0, 0.1252], ["O", "36f", 0.0093, 0.143, 0.1247]], "relaxed_in": "r²SCAN", "starting_structure": "a measured one from the Crystallography Open Database"}, "ground_state": {"method": "r²SCAN", "program": "our DFT code", "energy_above_hull_meV_per_atom": 0, "magnetic_order": "none"}, "notes_on_the_results": {"notes": ["As the Fermi level rises through the gap, the defect's charge goes from +1 to 0. (+1/0) lies 1.34 eV above the valence-band top and 0.87 eV below the conduction-band bottom. No negative state was found to be stable in the gap.", "Counting from the valence-band top, the study from r²SCAN's energies, in the same gap, has (+1/0) at 1.34 eV.", "At a charge of +1, with two unpaired electrons and 87% of the atoms' spin on one Ni, it has 3 O at 1.88 to 2.00 Å, where Ag had 2 O at 2.13 Å, and lies 0.5 Å off the site. At a charge of 0, with one unpaired electron and 91% of the atoms' spin on one Ni, it has 3 O at 1.93 to 2.08 Å, where Ag had 2 O at 2.13 Å, and lies 0.4 Å off the site.", "In HSE06 some of the charge is in a band at a charge of +3, so that state is left out.", "At a charge of −1 at least one starting structure didn't settle, or rearranged the whole cell, and is left out. Where Ni has a partly filled d or f shell, its levels are less sure, since its structures and spins come from semilocal functionals, and a hybrid too can misplace such a shell."]}, "run_times": {"this_property": ["Our DFT code, r²SCAN single point (28 atoms, 32 k-points): 12 s on 4 vCPUs (AMD EPYC).", "Our DFT code, HSE06 single point with band energies (28 atoms, 50 k-points, bands at 2 k-points): 3.4 min on 16 vCPUs (AMD EPYC).", "Our DFT code, r²SCAN single point with band energies (28 atoms, 54 k-points, bands at 4 k-points): 17 s on 4 vCPUs (AMD EPYC).", "Our DFT code, r²SCAN DFPT Γ-point phonons, permittivity and Born charges with their ground state (28 atoms, 80 k-points, further k-points of its own for the field's response): 3.0 min on 16 vCPUs (AMD EPYC).", "pydefect, finite-size charge corrections, 29 runs: 2 to 3 s each on 4 vCPUs, summing to 70 s.", "Its runs, timed or not, include those on the perfect crystal, and the semilocal search for the defect's structures."]}}